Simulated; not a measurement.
{"formula": "Cd(BF4)I", "space_group": "C2/m", "property": "band gap", "method": {"name": "HSE06, without phonons or spin–orbit coupling, but for the values that name the coupling", "program": "dft"}, "notes": ["The change that spin–orbit coupling makes to the gap is from HSE06 made self-consistent with it.", "Coordinates of k are in the reciprocal axes of the conventional cell."], "values": {"band_gap_eV": 4.13, "gap_type": "indirect", "valence_top_at": "zone-boundary point k = (1, 0, 0)", "conduction_bottom_at": "Γ", "least_direct_gap_eV": 4.37, "least_direct_gap_at": "Γ", "band_gap_with_spin_orbit_eV": 4.06, "least_direct_gap_with_spin_orbit_eV": 4.17}, "structure": {"cell": {"a": 11.678, "b": 6.841, "c": 7.813, "beta": 123.88}, "sites": [["Cd", "4i", 0.1535, 0, 0.2158], ["B", "4i", 0.3893, 0, 0.6961], ["I", "4i", 0.0996, 0, 0.8238], ["F", "4i", 0.3659, 0, 0.4949], ["F", "4i", 0.4741, 0, 0.1566], ["F", "8j", 0.18, 0.3344, 0.2953]], "relaxed_in": "r²SCAN+rVV10", "starting_structure": "a calculated one from the Alexandria database"}, "ground_state": {"method": "r²SCAN+rVV10", "program": "dft", "energy_above_hull_meV_per_atom": 56, "band_gap_eV": 3.37, "band_gap_with_spin_orbit_eV": 3.32, "magnetic_order": "none"}, "notes_on_the_results": {"on_the_method": {"known_error": "In our tests on ten ionic halides to which it gave 4 to 6 eV, HSE06 was 1.1 to 2.6 eV narrower than the measured band gap."}}, "run_times": {"this_property": ["HSE06 single point with band energies (14 atoms, 3×3×3 k-mesh, bands at 5 k-points): 18 s on 16 vCPUs (Intel Xeon).", "HSE06 single point (14 atoms, 16 k-points): 18 s on 16 vCPUs (Intel Xeon).", "HSE06+SOC single point (14 atoms, 16 k-points): 37 s on 16 vCPUs (Intel Xeon).", "Together these used 19 vCPU-minutes."]}}